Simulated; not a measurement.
{"formula": "C12H36AgBiI12N4", "space_group": "P-1", "property": "Bader charges", "method": {"name": "r²SCAN+rVV10, with Bader's analysis of the density", "program": "our DFT code", "known_error": "In our tests on over 100 crystals, our DFT code's and VASP's mean charges of an element differed by 0.01 e in the median, and by about 0.3 e at most, in perchlorates, where our DFT code's match a calculation with all the electrons."}, "notes": ["Sites are numbered by element in the order of the structure's list, and are given only where an element's atoms differ by 0.05 e or more.", "A Bader charge is not an oxidation state: in a salt it's usually smaller, and in an alloy it also counts how the atoms share the space.", "Our own script averages the atoms' charges, and gives any maximum of the density on a bond between two like atoms of a non-metal or metalloid to those atoms.", "The values leave out spin–orbit coupling.", "The remaining notes are on the crystal's structure and ground state.", "r²SCAN+rVV10 puts Cu's and Ag's filled d levels too high, so such a compound's gap is typically 0.6 to 1.1 eV too narrow, and can close.", "With spin–orbit coupling a gap in r²SCAN+rVV10 is usually too narrow, so it needn't be nearer the real one than the gap without."], "caution": "The crystal's structure or ground state is in some doubt; see the notes after the results.", "values": {"mean_charges_e": {"Ag": 0.33, "Bi": 1.15, "C": 0.04, "N": -1.12, "H": 0.19, "I": -0.37}, "charges_of_unlike_sites_e": {"C1": 0.03, "C2": 0.27, "C3": -0.18, "C4": -0.19, "C5": 0.27, "C6": 0.03, "H1": 0.47, "H2": 0.02, "H3": 0.04, "H4": 0.46, "H5": 0.46, "H6": 0.07, "H7": 0.07, "H8": 0.07, "H9": 0.08, "H10": 0.08, "H11": 0.07, "H12": 0.07, "H13": 0.47, "H14": 0.07, "H15": 0.46, "H16": 0.02, "H17": 0.46, "H18": 0.04, "I1": -0.54, "I2": -0.01, "I3": -0.56, "I4": -0.56, "I5": -0.01, "I6": -0.55}, "mean_basin_volumes_Å3": {"Ag": 23.6, "Bi": 24.4, "C": 8.8, "N": 12.5, "H": 5.5, "I": 47.6}}, "structure": {"cell": {"a": 8.63, "b": 9.34, "c": 12.122, "alpha": 90.06, "beta": 95.14, "gamma": 90.77}, "sites": [["Ag", "1a", 0, 0, 0], ["Bi", "1e", 0.5, 0.5, 0], ["C", "2i", 0.0341, 0.5883, 0.3389], ["C", "2i", 0.0861, 0.4767, 0.259], ["C", "2i", 0.1762, 0.6601, 0.3985], ["C", "2i", 0.3209, 0.1666, 0.6331], ["C", "2i", 0.4142, 0.9967, 0.7812], ["C", "2i", 0.4533, 0.0716, 0.676], ["N", "2i", 0.0515, 0.5968, 0.8006], ["N", "2i", 0.4536, 0.0954, 0.1763], ["H", "2i", 0.0179, 0.6829, 0.8452], ["H", "2i", 0.0368, 0.4641, 0.6019], ["H", "2i", 0.038, 0.3317, 0.7063], ["H", "2i", 0.1117, 0.5275, 0.8545], ["H", "2i", 0.1269, 0.6344, 0.746], ["H", "2i", 0.1536, 0.5242, 0.1961], ["H", "2i", 0.1549, 0.3938, 0.3026], ["H", "2i", 0.2353, 0.7311, 0.3443], ["H", "2i", 0.2137, 0.1077, 0.6086], ["H", "2i", 0.2583, 0.5846, 0.4383], ["H", "2i", 0.2998, 0.2517, 0.6912], ["H", "2i", 0.3115, 0.9273, 0.7677], ["H", "2i", 0.3473, 0.0431, 0.1744], ["H", "2i", 0.3946, 0.0732, 0.8464], ["H", "2i", 0.4481, 0.186, 0.2244], ["H", "2i", 0.4406, 0.864, 0.3057], ["H", "2i", 0.4699, 0.1314, 0.098], ["H", "2i", 0.4767, -0.0079, 0.6135], ["I", "2i", 0.0502, 0.0234, 0.2235], ["I", "2i", 0.1124, 0.7958, 0.5318], ["I", "2i", 0.2029, 0.3081, 0.9766], ["I", "2i", 0.3006, 0.7687, 0.0286], ["I", "2i", 0.3808, 0.2762, 0.4855], ["I", "2i", 0.4591, 0.5419, 0.7471]], "relaxed_in": "r²SCAN+rVV10", "starting_structure": "a measured one from the Crystallography Open Database"}, "ground_state": {"method": "r²SCAN+rVV10", "program": "our DFT code", "energy_above_hull_meV_per_atom": 63, "magnetic_order": "none"}, "notes_on_the_results": {"notes": ["The remaining notes are on the crystal's structure and ground state.", "The ground state's band edges weren't searched for again with spin–orbit coupling, so its gap with that may be too wide."]}, "run_times": {"this_property": ["Our DFT code, r²SCAN+rVV10 single point with Bader charges (66 atoms, 40 k-points): 52 s on 16 vCPUs (AMD EPYC)."]}}